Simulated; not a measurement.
{"fragment": "AlH2(CH3CH(CH3)O)", "formula": "AlC3H9O", "face": "γ-TiAl(110)", "about": "Part of a network of reactions for the thermal atomic layer deposition of TiAl on itself. The slab was cut from the crystal at rev-vdW-DF2's lattice (a = 2.808, c = 4.064 Å), and is 8.4 Å thick, with its lowest 57% of atoms held and Al outermost. Its indices are those of the usual four-atom cell, whose a is √2 times that one. In rev-vdW-DF2 it had the lowest surface energy, by only 1 to 3%, of 8 endings of 5 low-index faces that aren't polar, each in its smallest cell, at chemical potentials midway between those of the film's equilibria with its two neighbouring solids. In rev-vdW-DF2's tests of this slab with Cl, CO and an adatom, a finer k-mesh than the energies' moved an energy of adsorption by up to 0.02 eV (1.3%), a wider cell (where the site was the same) by 0.02 eV (1.4%), and more held layers by 0.09 eV (6.0%), where the percentages are of those energies' mean size. The film is taken to be this form of the crystal, though it may grow in another, or be amorphous. The clean slab has no moment in rev-vdW-DF2, but r²SCAN+rVV10 has a magnetic state that is 5 meV an atom lower, which isn't used.", "method": "Plane-wave PAW DFT. rev-vdW-DF2 made the structures and vibrations, from starts that learned potentials proposed, and r²SCAN+rVV10, optB88-vdW and RPBE are single points on those structures. optB88-vdW is close kin to rev-vdW-DF2, so their agreement shows little, and RPBE has no dispersion, so it binds large fragments too weakly. A star marks what is adsorbed. Each fragment is alone in its cell on a clean face, where a film that grows is crowded and rough. Energies are electronic, with no zero-point energy unless they say so. The slab is Al48Ti36, with its lowest 48 atoms held, in a cell of 1.37 nm² by 27.5 Å, with a dipole correction. Its k-mesh is 2×2 shifted for structures and 3×3 for energies, which are extrapolated from a Gaussian smearing of 0.2 eV. Each energy had a search for lower electronic states. rev-vdW-DF2's also tested for a magnet, and the other methods have spin only where it found one. Free molecules and solids were relaxed in rev-vdW-DF2 too, in cells and meshes of their own, and each method has one cutoff for them and the slab. Atoms count as bonded within 1.22 times the sum of their covalent radii plus 0.1 Å, and hollows of different stacking aren't told apart. Wavenumbers are with the slab held still, so by the reduced mass the stretch of a bond to one of its atoms is too low, by up to about half where that atom is much the lighter.", "search": "The learned potential PET-MAD relaxed 112 starts, which were made by docking it at random sites. It then tried 96 changes to the lowest. Another learned potential relaxed 144 more starts. DFT relaxed 5 of the proposed structures.", "known_errors": ["Against 9 binding energies of H, O and small molecules on Ru, Rh and Ir, derived from measurements, the mean absolute error was 0.33 eV (29% of the mean size) in rev-vdW-DF2, 0.49 (43%) in r²SCAN+rVV10, 0.33 (29%) in optB88-vdW and 0.29 (25%) in RPBE. In rev-vdW-DF2, all of them were too strong. RPBE's error is mostly that of NH₃ and two alkanes, which it binds too weakly or not at all. In rev-vdW-DF2, 7 differences between them of over 0.2 eV (0.61 on average) were 25% off, and 100% had the right sign. So rev-vdW-DF2 missed our pass mark (0.2 eV and 25%, with differences under 50% off and 85% right in sign). Trends between faces are barely tested. No measured case had a halogen, a precursor or a large ligand, or was on Mo or a compound.", "In all 26 whole reactions that were checked against tabulated enthalpies (of metal halides, carbonyls and RuO₄), all four methods put the way from the gaseous precursor to the film too far uphill, by a mean 1.6 to 1.9 eV a molecule (47% to 57% of the mean size). Their spread doesn't show this error, and how it's shared among the steps is unknown.", "A random 75 early fragments were searched again, about three times as hard and from another seed. In rev-vdW-DF2 that found a state over 0.1 eV lower (3% of a mean formation energy) in 6 of them, by at most 0.8 eV. The larger ones among them had had about 50 to 65 starts on PET-MAD, where later ones have 112."], "first_starts_that_became_something_else_on_PET-MAD": {"AlH(CH3CH(CH3)O)* + H*": 30, "Al(CH3CH(CH3)O)* + 2 H*": 7}, "adsorption_energy_eV": {"reaction": "AlH2(CH3CH(CH3)O)(g) → AlH2(CH3CH(CH3)O)*", "rev-vdW-DF2": -2.37, "r²SCAN+rVV10": -2.67, "optB88-vdW": -2.39, "RPBE": -1.61, "range": "1.06 eV, 47% of their mean size (0.30 eV without RPBE)", "signs": "agree"}, "formation_energy_eV": {"reaction": "Al(solid) + 3 CH4(g) + H2O(g) → AlH2(CH3CH(CH3)O)* + 2.5 H2(g)", "rev-vdW-DF2": -0.17, "r²SCAN+rVV10": -0.09, "optB88-vdW": -0.43, "RPBE": 1.13, "range": "1.56 eV, 343% of their mean size (0.34 eV without RPBE)", "signs": "differ, but only by RPBE's"}, "desorption": {"about": "Whole, by detailed balance with an ideal gas, assuming that every collision sticks with no barrier, on 15 sites a nm². It may react sooner. The adsorbate's atoms vibrate harmonically on a rigid slab, with imaginary modes and those under 50 cm⁻¹ raised to that, which understates the entropy of what is loosely bound.", "°C": [200, 300, 400], "rev-vdW-DF2_zero_point_change_on_adsorbing_eV": 0.05, "free_energy_of_adsorption_at_10_Pa_eV": {"rev-vdW-DF2": [-0.94, -0.65, -0.36], "r²SCAN+rVV10": [-1.24, -0.96, -0.67], "optB88-vdW": [-0.96, -0.67, -0.39], "RPBE": [-0.18, 0.1, 0.39]}, "log10_rate_constant_per_s": {"rev-vdW-DF2": [-6.0, -1.8, 1.1], "r²SCAN+rVV10": [-9.3, -4.5, -1.2], "optB88-vdW": [-6.3, -2.0, 0.9], "RPBE": [2.0, 4.8, 6.8], "range": [11.3, 9.3, 8.0], "range_without_RPBE": [3.3, 2.7, 2.3]}}, "in_rev-vdW-DF2": {"bonded": "Al to 4 Al and 1 Ti; O to 1 Al; H to 1 Al", "bonds_to_the_slab_Å": {"Al1–Al(s)": [2.66, 2.82, 3.0, 3.14], "Al1–Ti(s)": [2.83], "O12–Al(s)": [1.87], "H14–Al(s)": [1.75]}, "own_bonds_Å": {"C2–C6": 1.52, "C6–C8": 1.52, "Al1–O12": 1.86, "C6–O12": 1.46, "Al1–H13": 1.6, "Al1–H14": 1.8}, "bader_charge_e": -1.02, "bader_charges_e": {"Al1": 1.53, "C2": 0.02, "C6": 0.46, "C8": 0.02, "O12": -1.48}, "work_function_eV": {"clean": 4.29, "with_it": 4.09}, "d_band_centre_of_the_bonded_atoms_when_clean_eV": 1.13, "largest_move_of_a_slab_atom_Å": 0.19, "wavenumbers_cm-1": "33 50 63 106 144 181 208 238 243 275 374 406 463 474 512 588 644 817 905 911 919 1092 1113 1129 1159 1306 1322 1330 1352 1368 1429 1434 1443 1454 1801 2893 2939 2942 3010 3010 3015 3019", "structure_Å": "Al1 0.00 0.00 1.53; C2 0.99 2.09 4.03; H3 1.42 2.53 4.94; H4 0.29 1.29 4.33; H5 0.41 2.87 3.51; C6 2.09 1.54 3.14; H7 2.76 2.37 2.83; C8 2.91 0.44 3.78; H9 3.68 0.08 3.09; H10 2.26 -0.40 4.07; H11 3.41 0.81 4.69; O12 1.50 1.04 1.90; H13 -0.22 -1.02 2.75; H14 -1.40 1.09 1.83; Ti(s) 0.11 -0.26 -1.29; Al(s) 2.14 -1.69 -0.04; Al(s) -1.95 -1.67 -0.02; Al(s) 2.17 1.17 0.16; Al(s) -1.96 1.17 0.18"}, "doubts": ["Some of these results are doubtful; see the notes after them."], "notes_on_the_results": {"doubts": ["In DFT 1 of its 5 starts didn't stay whole, and the lowest of those became AlH(CH3CH(CH3)O)* + H*, so this minimum may be a high and short-lived one, whose energy is no guide to how strongly the face binds it."]}, "run_times": ["a search for a fragment's poses with the learned potential PET-MAD (98 atoms): 981 s on 16 vCPUs (AMD EPYC).", "relaxations with a learned potential, and not DFT (98 atoms): 34 s on one shared H100.", "rev-vdW-DF2 relaxation of a slab, 6 runs (84 to 98 atoms): 24 to 886 s each on 16 vCPUs (AMD EPYC, Intel Xeon).", "rev-vdW-DF2 single point on a slab, with a search for lower electronic states, 3 runs (84 to 98 atoms): 22 to 325 s each on 16 vCPUs (AMD EPYC).", "r²SCAN+rVV10 single point on a slab, with a search for lower electronic states, 2 runs (84 to 98 atoms): 122 to 276 s each on 16 vCPUs (AMD EPYC, Intel Xeon).", "optB88-vdW single point on a slab, with a search for lower electronic states, 2 runs (84 to 98 atoms): 37 to 58 s each on 16 vCPUs (AMD EPYC).", "RPBE single point on a slab, with a search for lower electronic states, 2 runs (84 to 98 atoms): 27 to 97 s each on 16 vCPUs (AMD EPYC, Intel Xeon).", "rev-vdW-DF2 force constants of an adsorbate by finite differences in the DFT code, 3 runs (98 atoms): 607 to 1,121 s each on 16 vCPUs (AMD EPYC, Intel Xeon)."]}